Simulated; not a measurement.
{"material": "amorphous Mg₀.₆Sr₀.₄O₁ on 4H-SiC", "family": "amorphous insulators on GaN and silicon carbide", "design": {"channel": "4H-SiC", "host": "Mg", "guest": "Sr", "share": 0.4, "nitrogen": 0}, "what": "one cell of amorphous Mg₀.₆Sr₀.₄O₁", "formula": "Mg36Sr24O60", "method": "Quenched from the melt with the learned potential PET-MAD, which also gave the vibrations, and relaxed with its cell in r²SCAN (our DFT code). The gap with vibrations is from one snapshot, so its difference from the gap at rest is noisy. A gap is at Γ. It passes over one filled level for every 20 anions, and up to as many empty ones that are spread over fewer than ten atoms. The optical permittivity is from r²SCAN in VASP.", "check_against_measurements": {"summary": "Barriers for holes were compared with 18 photoemission values from three groups, mostly of simple oxides on GaN. A change of insulator within one group's values was 0.63 eV off, against 1.03 eV for predicting no change, but among the metal oxides alone it was hardly better than predicting no change. Barriers for electrons failed the same check (1.6 eV off, no better than no change), and oxynitrides, the interface's own dipole and the other properties are unchecked.", "properties": {"barrier for holes": {"bar": "missed, with an error in a change of 0.63 eV, where 0.5 was allowed and predicting no change gives 1.03", "least_change_taken_as_resolved": "0.65 eV"}}, "failed": {"barrier for electrons": "an error in a change of 1.63 eV, against a bar of 0.50 and 1.60 for predicting no change"}}, "known_limit": "Against 12 measured cases on GaN and SiC, ten of this method's conduction edges were within about 0.8 eV, as often high as low. MgO's was about 3 eV too low, and that of an oxide of Al and Ti 1.5 eV too high. So a change in the barrier for electrons between insulators was no better than predicting none.", "caveats": ["By our own rule, a cell is partly crystallised if its cations' strongest Bragg peak is over half a perfect crystal's. Glassy ones have 0.15 to 0.4 of it, and some lie between.", "The hybrid's gaps of these glasses can miss those of real films by about 2 eV either way. Silica's is 9.9 eV against a measured 8.9 (Afanas'ev and Stesmans, 2000), and MgO's barriers on GaN are 2.3 eV for holes and 0.1 for electrons, against a measured 1.2 and 2.8 (Supardan and colleagues, 2019)."], "quench_ps": 14.1, "partly_crystallised": false, "density_g_cm3": 3.763, "optical_permittivity_zz": 3.144, "gap_ev": {"r2scan": 3.214, "hse06": 4.142, "dielectric_dependent_pbe0": 5.477, "dielectric_dependent_pbe0_with_vibrations": 5.234}, "cations": {"Mg": {"anions_around": 4.278, "median_bond_angstrom": 1.997}, "Sr": {"anions_around": 5.875, "median_bond_angstrom": 2.547}}, "largest_force_left_ev_angstrom": 0.044, "structure_from_learned_potential": {"lattice_angstrom": [[12.016, 0.0, 0.0], [0.0, 12.016, 0.0], [0.0, 0.0, 12.016]], "sites_fractional": [["O", 0.0142, 0.0432, 0.6214], ["O", 0.0461, 0.3218, 0.8361], ["O", 0.4783, 0.781, 0.3231], ["O", 0.4079, 0.7795, 0.0342], ["O", 0.888, 0.1095, 0.1963], ["O", 0.6488, 0.6482, 0.1288], ["O", 0.2569, 0.086, 0.5025], ["Mg", 0.0223, 0.8258, 0.9571], ["Sr", 0.7866, 0.528, 0.0489], ["Sr", 0.9373, 0.1375, 0.011], ["O", 0.179, 0.8701, 0.9362], ["O", 0.8754, 0.482, 0.8647], ["O", 0.5481, 0.4774, 0.3201], ["O", 0.0407, 0.1662, 0.4038], ["Mg", 0.9432, 0.3625, 0.1774], ["O", 0.4519, 0.8445, 0.5552], ["Mg", 0.7262, 0.1138, 0.166], ["Mg", 0.4491, 0.5553, 0.7494], ["Sr", 0.7675, 0.8236, 0.0942], ["Sr", 0.1343, 0.0152, 0.7928], ["O", 0.7853, 0.6805, 0.7728], ["Mg", 0.5477, 0.8915, 0.4203], ["Sr", 0.296, 0.8987, 0.4204], ["Mg", 0.7438, 0.9873, 0.5343], ["Mg", 0.5512, 0.5156, 0.1597], ["Sr", 0.4973, 0.2303, 0.1272], ["Mg", 0.4313, 0.1406, 0.8807], ["Sr", 0.3495, 0.6932, 0.2001], ["O", 0.0737, 0.9079, 0.3881], ["Mg", 0.8238, 0.389, 0.5041], ["Mg", 0.9448, 0.9052, 0.6646], ["Mg", 0.9293, 0.6331, 0.8488], ["Sr", 0.085, 0.3556, 0.4641], ["O", 0.704, 0.1382, 0.0009], ["Sr", 0.6123, 0.7871, 0.6693], ["Sr", 0.8371, 0.6516, 0.5715], ["Mg", 0.1309, 0.8293, 0.2463], ["O", 0.1544, 0.677, 0.1267], ["O", 0.7095, 0.878, 0.423], ["O", 0.3356, 0.5018, 0.8584], ["Mg", 0.3957, 0.4117, 0.2939], ["O", 0.473, 0.032, 0.3872], ["Mg", 0.3802, 0.1624, 0.4116], ["O", 0.4472, 0.7228, 0.775], ["O", 0.4213, 0.2815, 0.9485], ["Mg", 0.7299, 0.5222, 0.7827], ["Sr", 0.2463, 0.6742, 0.9416], ["O", 0.9996, 0.7728, 0.5879], ["O", 0.5343, 0.0371, 0.8104], ["Mg", 0.361, 0.3945, 0.5407], ["Mg", 0.6821, 0.3775, 0.3262], ["O", 0.8191, 0.1032, 0.4466], ["Mg", 0.1026, 0.0374, 0.4834], ["Mg", 0.13, 0.7406, 0.68], ["O", 0.0836, 0.653, 0.8107], ["O", 0.9346, 0.3125, 0.5938], ["O", 0.7588, 0.4709, 0.6352], ["Sr", 0.3734, 0.9051, 0.8836], ["Mg", 0.1657, 0.9529, 0.0704], ["O", 0.7728, 0.5201, 0.4028], ["Sr", 0.7224, 0.0794, 0.7803], ["Mg", 0.3479, 0.7717, 0.6584], ["Mg", 0.4685, 0.4316, 0.9444], ["O", 0.5793, 0.5155, 0.8448], ["O", 0.3852, 0.496, 0.1479], ["O", 0.2542, 0.6461, 0.6049], ["Sr", 0.6821, 0.6935, 0.3319], ["Mg", 0.8041, 0.8338, 0.8238], ["Mg", 0.2737, 0.2014, 0.6273], ["Sr", 0.4546, 0.9412, 0.1845], ["O", 0.6821, 0.8711, 0.92], ["O", 0.9174, 0.723, 0.3017], ["O", 0.9534, 0.5264, 0.1712], ["Sr", 0.8907, 0.9375, 0.3135], ["Sr", 0.4405, 0.6382, 0.4657], ["O", 0.9035, 0.3538, 0.3341], ["O", 0.6533, 0.9693, 0.149], ["Mg", 0.7155, 0.2961, 0.9648], ["O", 0.2014, 0.7223, 0.3613], ["Mg", 0.0385, 0.7466, 0.429], ["O", 0.087, 0.3399, 0.0959], ["O", 0.4209, 0.2409, 0.5516], ["Sr", 0.4525, 0.0425, 0.6233], ["Sr", 0.5631, 0.7015, 0.9451], ["O", 0.6088, 0.4012, 0.0554], ["O", 0.7517, 0.2782, 0.8034], ["Sr", 0.1677, 0.1498, 0.2274], ["O", 0.4467, 0.0515, 0.0201], ["Mg", 0.8936, 0.1919, 0.3327], ["O", 0.2323, 0.8687, 0.7007], ["O", 0.2201, 0.3505, 0.6063], ["Mg", 0.9169, 0.5478, 0.3311], ["O", 0.672, 0.3285, 0.481], ["Mg", 0.9896, 0.6886, 0.1424], ["Sr", 0.5956, 0.3041, 0.6633], ["O", 0.3019, 0.1325, 0.7751], ["O", 0.0371, 0.5618, 0.4443], ["O", 0.6631, 0.2216, 0.2715], ["O", 0.9077, 0.7065, 0.9943], ["O", 0.782, 0.9083, 0.6717], ["O", 0.2961, 0.4786, 0.4036], ["Mg", 0.8931, 0.3481, 0.7505], ["Mg", 0.9817, 0.3918, 0.9624], ["Mg", 0.6364, 0.4976, 0.5182], ["Mg", 0.6569, 0.1701, 0.4342], ["O", 0.4839, 0.4822, 0.6024], ["Mg", 0.9354, 0.1604, 0.5484], ["O", 0.0176, 0.8702, 0.124], ["O", 0.3459, 0.2538, 0.2778], ["Sr", 0.2167, 0.2661, 0.9397], ["O", 0.6289, 0.6598, 0.5246], ["O", 0.949, 0.9086, 0.8353], ["Sr", 0.17, 0.4935, 0.1931], ["Sr", 0.1686, 0.476, 0.7445], ["Mg", 0.196, 0.5944, 0.4613], ["O", 0.1344, 0.1031, 0.0252], ["O", 0.2447, 0.9445, 0.2136], ["Mg", 0.6052, 0.0065, 0.986], ["O", 0.6403, 0.1012, 0.5887], ["O", 0.8561, 0.3297, 0.0462]]}, "structure_after_r2scan": {"lattice_angstrom": [[11.793, -0.203, -0.0], [-0.203, 12.273, -0.137], [-0.0, -0.137, 12.01]], "sites_fractional": [["O", 0.0137, 0.0462, 0.6226], ["O", 0.0404, 0.3242, 0.8377], ["O", 0.4772, 0.7847, 0.325], ["O", 0.4138, 0.7789, 0.0333], ["O", 0.9007, 0.1245, 0.1932], ["O", 0.6452, 0.6461, 0.1315], ["O", 0.2619, 0.079, 0.5055], ["Mg", 0.023, 0.8264, 0.9623], ["Sr", 0.78, 0.5251, 0.0476], ["Sr", 0.9423, 0.1513, 0.0031], ["O", 0.1837, 0.8683, 0.9415], ["O", 0.874, 0.4859, 0.8626], ["O", 0.5424, 0.4721, 0.3242], ["O", 0.045, 0.1688, 0.4085], ["Mg", 0.9377, 0.3596, 0.1766], ["O", 0.4559, 0.8457, 0.5558], ["Mg", 0.7341, 0.1188, 0.1617], ["Mg", 0.4485, 0.552, 0.7505], ["Sr", 0.7712, 0.8225, 0.0938], ["Sr", 0.1408, 0.0089, 0.797], ["O", 0.7852, 0.6821, 0.7704], ["Mg", 0.5508, 0.8951, 0.4218], ["Sr", 0.295, 0.8958, 0.4218], ["Mg", 0.7463, 0.9919, 0.5363], ["Mg", 0.5455, 0.5147, 0.1647], ["Sr", 0.4934, 0.2294, 0.132], ["Mg", 0.4323, 0.1364, 0.8852], ["Sr", 0.349, 0.6982, 0.1969], ["O", 0.0715, 0.9099, 0.387], ["Mg", 0.8233, 0.386, 0.5009], ["Mg", 0.9466, 0.9065, 0.6626], ["Mg", 0.9278, 0.636, 0.8494], ["Sr", 0.0883, 0.3592, 0.4631], ["O", 0.712, 0.1369, 0.997], ["Sr", 0.6178, 0.7846, 0.6635], ["Sr", 0.8458, 0.6397, 0.5705], ["Mg", 0.1278, 0.8319, 0.2431], ["O", 0.151, 0.6779, 0.1229], ["O", 0.7138, 0.8794, 0.4249], ["O", 0.3322, 0.4956, 0.8602], ["Mg", 0.3857, 0.4109, 0.2965], ["O", 0.488, 0.0397, 0.3898], ["Mg", 0.3812, 0.16, 0.4128], ["O", 0.4502, 0.7167, 0.7733], ["O", 0.4237, 0.2778, 0.9503], ["Mg", 0.7287, 0.5245, 0.7796], ["Sr", 0.2453, 0.6748, 0.9392], ["O", 0.0013, 0.7763, 0.5872], ["O", 0.5325, 0.0323, 0.8137], ["Mg", 0.3594, 0.3912, 0.5404], ["Mg", 0.6755, 0.3735, 0.3246], ["O", 0.8189, 0.1044, 0.4434], ["Mg", 0.1029, 0.0397, 0.4826], ["Mg", 0.1302, 0.7407, 0.6806], ["O", 0.0842, 0.6498, 0.8064], ["O", 0.9329, 0.3138, 0.5937], ["O", 0.7574, 0.4672, 0.6335], ["Sr", 0.3811, 0.8987, 0.8855], ["Mg", 0.171, 0.9588, 0.0713], ["O", 0.7693, 0.513, 0.3994], ["Sr", 0.7217, 0.0826, 0.7792], ["Mg", 0.3524, 0.7698, 0.6586], ["Mg", 0.4701, 0.4272, 0.9421], ["O", 0.5796, 0.515, 0.8478], ["O", 0.3764, 0.501, 0.1572], ["O", 0.2537, 0.6489, 0.6016], ["Sr", 0.6896, 0.6945, 0.3345], ["Mg", 0.8046, 0.8361, 0.821], ["Mg", 0.2734, 0.2002, 0.6279], ["Sr", 0.4624, 0.9432, 0.188], ["O", 0.6834, 0.8697, 0.922], ["O", 0.9144, 0.7193, 0.3002], ["O", 0.9507, 0.5227, 0.1697], ["Sr", 0.8889, 0.946, 0.3094], ["Sr", 0.4401, 0.636, 0.4643], ["O", 0.9104, 0.3547, 0.3362], ["O", 0.6664, 0.9715, 0.1504], ["Mg", 0.7097, 0.2929, 0.9644], ["O", 0.1949, 0.723, 0.3591], ["Mg", 0.0341, 0.753, 0.4266], ["O", 0.0848, 0.3386, 0.0958], ["O", 0.4207, 0.2426, 0.5513], ["Sr", 0.449, 0.0408, 0.6267], ["Sr", 0.5669, 0.6989, 0.944], ["O", 0.6039, 0.4009, 0.0602], ["O", 0.7447, 0.2788, 0.8034], ["Sr", 0.1579, 0.1575, 0.2238], ["O", 0.4522, 0.0509, 0.0255], ["Mg", 0.8962, 0.1965, 0.3361], ["O", 0.2404, 0.8664, 0.706], ["O", 0.2187, 0.3447, 0.6103], ["Mg", 0.9153, 0.5433, 0.3303], ["O", 0.6686, 0.3226, 0.4763], ["Mg", 0.9855, 0.6826, 0.1431], ["Sr", 0.596, 0.3031, 0.6589], ["O", 0.3037, 0.1354, 0.7745], ["O", 0.0273, 0.5625, 0.4521], ["O", 0.6632, 0.2204, 0.2658], ["O", 0.9069, 0.7041, 0.9967], ["O", 0.7819, 0.9143, 0.674], ["O", 0.2839, 0.4762, 0.4068], ["Mg", 0.8869, 0.351, 0.7493], ["Mg", 0.9783, 0.3988, 0.9624], ["Mg", 0.6334, 0.4942, 0.5135], ["Mg", 0.6485, 0.1631, 0.4297], ["O", 0.4814, 0.4838, 0.6016], ["Mg", 0.9381, 0.163, 0.5509], ["O", 0.0137, 0.8747, 0.1261], ["O", 0.343, 0.2523, 0.2826], ["Sr", 0.218, 0.2707, 0.9326], ["O", 0.6332, 0.655, 0.5215], ["O", 0.9563, 0.9008, 0.8344], ["Sr", 0.1656, 0.4979, 0.1917], ["Sr", 0.1614, 0.4734, 0.7417], ["Mg", 0.1887, 0.599, 0.46], ["O", 0.1398, 0.1033, 0.0196], ["O", 0.2495, 0.9436, 0.2146], ["Mg", 0.6117, 0.0049, 0.9873], ["O", 0.6412, 0.1019, 0.591], ["O", 0.8508, 0.3342, 0.043]]}, "run_times": ["r²SCAN and HSE06 on the channel's crystal in our DFT code (8 atoms): 8 s on 16 vCPUs (Intel Xeon).", "melt, quench and vibrations of the glass with PET-MAD, 6 runs (120 atoms): 2,006 to 2,578 s each on 4 vCPUs (AMD EPYC).", "r²SCAN relaxation of the glass in our DFT code, 6 runs (120 atoms): 99 to 518 s each on 16 vCPUs (AMD EPYC, Intel Xeon).", "levels of the glass in our DFT code, once with HSE06 and twice with dielectric-dependent PBE0, 6 runs (120 atoms): 334 to 900 s each on 16 vCPUs (AMD EPYC, Intel Xeon).", "melt and quench of the insulator on the channel with PET-MAD, 10 runs (290 atoms): 905 to 1,876 s each on 16 vCPUs (AMD EPYC, Intel Xeon).", "r²SCAN relaxation of the stack in our DFT code, 10 runs (386 atoms): 209 to 1,220 s each on 16 vCPUs (AMD EPYC, Intel Xeon)."]}